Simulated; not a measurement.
{"formula": "PbGaCl3", "space_group": "C2/m", "property": "orbital make-up of the electronic states", "method": {"name": "r²SCAN+rVV10, with Löwdin's projections of the states", "program": "our DFT code", "known_error": "In our tests on 61 crystals, our DFT code and VASP agreed within 0.05 eV on a centre and 1 point on a share nine times in ten, but another choice of orbitals often changes a share by 10 to 60% of itself, and typically moves a centre by 0.1 eV, or by 0.3 for an early metal's d and 0.7 for a metal's p."}, "notes": ["Our DFT code projects the states on free atoms' orbitals, made orthogonal by Löwdin's method, and our own script averages over energy, so counts and shares are approximate.", "A shell's centre is the mean energy of the middle 80% of its filled states, over all its element's atoms, and its marks are the means around their 10% and 90% points. Its count includes its share of the bonds, so a formally empty shell has one too.", "Energies are from the valence-band top, and states are counted down to −17 eV. A shell may have gaps between its marks, so its centre is a mean and needn't be a level. Weight in a distant band can pull a mark far out, and the centre too.", "The shares of the highest filled and the lowest empty state are means over any states that are degenerate with them. Those within 0.3 eV can differ, since a flatter band nearby can outweigh that state.", "The rest of the states lies in shells that aren't named, such as most elements' outer s, or in no orbital, as between the atoms.", "These states are calculated without spin–orbit coupling, which would split Pb 6p.", "The remaining notes are on the crystal's structure and ground state.", "Without spin–orbit coupling, the gap in r²SCAN+rVV10 of a halide of Tl or Pb is typically about 10% too narrow.", "With spin–orbit coupling a gap in r²SCAN+rVV10 is usually too narrow, so it needn't be nearer the real one than the gap without."], "structure": {"cell": {"a": 16.855, "b": 4.346, "c": 9.234, "beta": 120.73}, "sites": [["Pb", "4i", 0.1565, 0, 0.0654], ["Ga", "4i", 0.3887, 0, 0.5582], ["Cl", "4i", 0.0368, 0, 0.2175], ["Cl", "4i", 0.2693, 0, 0.6772], ["Cl", "4i", 0.3478, 0, 0.1472]], "relaxed_in": "r²SCAN+rVV10", "starting_structure": "a calculated one from the Alexandria database"}, "values": {"filled_shells": {"Pb 6s": {"electrons_per_atom": 2.0, "centre_eV": -6.41, "lower_mark_eV": -7.9, "upper_mark_eV": -1.1}, "Pb 6p": {"electrons_per_atom": 1.2, "centre_eV": null, "lower_mark_eV": null, "upper_mark_eV": -2.3}, "Ga 4s": {"electrons_per_atom": 1.9, "centre_eV": -2.43, "lower_mark_eV": -4.7, "upper_mark_eV": -0.2}, "Ga 4p": {"electrons_per_atom": 0.8, "centre_eV": null, "lower_mark_eV": null, "upper_mark_eV": -0.7}, "Cl 3p": {"electrons_per_atom": 5.4, "centre_eV": -2.41, "lower_mark_eV": -4.1, "upper_mark_eV": -1.0}}, "shares_within_0.3_eV_of_the_valence_band_top_percent": {"Cl 3p": 48, "Ga 4s": 44, "Ga 4p": 5, "Pb 6s": 1, "Pb 6p": 1, "the rest": 1}, "shares_within_0.3_eV_of_the_conduction_band_bottom_percent": {"Pb 6p": 52, "Ga 4p": 27, "Cl 3p": 6, "Ga 4s": 1, "the rest": 14}, "shares_of_the_highest_filled_state_percent": {"Cl 3p": 51, "Ga 4s": 45, "Ga 4p": 3, "the rest": 1}, "shares_of_the_lowest_empty_state_percent": {"Pb 6p": 53, "Ga 4p": 28, "Cl 3p": 4, "Ga 4s": 2, "the rest": 14}}, "ground_state": {"method": "r²SCAN+rVV10", "program": "our DFT code", "energy_above_hull_meV_per_atom": 106, "magnetic_order": "none"}, "notes_on_the_results": {"notes": ["Part of Pb 6p lies far down, among the s bands, which pull its lower mark down to −14.8 eV, and can pull its centre too, which comes out at −4.91 eV, so neither is given as a value.", "Part of Ga 4p lies far down, among the s bands, which pull its lower mark down to −14.8 eV, and can pull its centre too, which comes out at −4.61 eV, so neither is given as a value."]}, "run_times": {"this_property": ["Our DFT code, r²SCAN+rVV10 single point with density of states (10 atoms, 7×7×7 k-mesh, 14×14×14 k-mesh for the density of states): 2.4 min on 16 vCPUs (Intel Xeon)."]}}